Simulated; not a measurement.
{"formula": "La2RuGe3", "space_group": "Fmmm", "property": "optical response and colour of a metal", "method": {"name": "r²SCAN", "program": "dft", "known_error": "In our tests on 21 metals, its reflectance near 633 nm missed the measured one by 4 percentage points in the median, but by 19 to 28 in copper, TiN and AuAl₂, and in an earlier test by 38 in VN."}, "notes": ["The spectrum is that of independent particles, without local fields or spin–orbit coupling. The free electrons' damping isn't calculated, but taken as 0.1 eV. The transitions between bands are smeared by 0.1 eV, and their lifetimes, which would smooth peaks and dips, are left out.", "A reflectance is a flat surface's at normal incidence, and the colour is that of its mirror reflection in daylight. They and ε are means over polarisations. The film is free-standing and has that mean ε, and the sunlight is AM1.5G. The sphere is far smaller than the wavelength, and a value for a range is a mean over photon energy.", "r²SCAN misplaces the f levels of La, so the transitions from or to them are unreliable.", "The lowest plasmon is taken as the first energy at which ε₁ rises through zero with an ε₂ under 2, or under 5 if that zero is sharp. The strongest peak of energy loss can lie far higher. Over 8 eV ε₁ often grazes zero, so the plasmon can be many eV wide, and another zero could have counted. Its energy hasn't been tested against measurement."], "structure": {"cell": {"a": 8.688, "b": 8.605, "c": 14.791}, "sites": [["La", "8f", 0.25, 0.25, 0.25], ["La", "8g", 0.2416, 0, 0], ["Ru", "8i", 0, 0, 0.1662], ["Ge", "8i", 0, 0, 0.3301], ["Ge", "16m", 0, 0.2462, 0.0852]], "relaxed_in": "r²SCAN", "starting_structure": "a calculated one from the Alexandria database"}, "values": {"unscreened_plasma_energy_of_free_electrons_eV": 2.41, "least_unscreened_plasma_energy_over_polarisations_eV": 2.09, "polarisation_of_plasmon_and_onset": "along c", "lowest_plasmon_eV": 13.52, "interband_onset_eV": null, "reflectance_percent": {"450 nm": 44, "550 nm": 48, "633 nm": 48, "650 nm": 48}, "permittivity_at_633_nm": {"ε1": 4.2, "ε2": 17}, "interband_ε2": {"0.5 eV": 47, "0.75 eV": 34, "1 eV": 24, "1.25 eV": 19, "1.5 eV": 21, "2 eV": 16, "3 eV": 14, "5 eV": 9.5}, "colour_CIELAB": {"L*": 74, "a*": -1, "b*": 3, "C*": 3}, "sunlight_absorbed_by_an_opaque_piece_percent": 50, "daylight_through_a_10_nm_film_percent": 27, "width_of_hyperbolic_range_eV": 0.0, "absorption_of_a_small_sphere_in_water_um2_per_um3": {"400 to 700 nm": 14, "700 to 1350 nm": 5.9}, "mean_interband_ε2_from_800_to_2500_nm": 27}, "ground_state": {"method": "r²SCAN", "program": "dft", "energy_above_hull_meV_per_atom": 67, "magnetic_order": "none"}, "notes_on_the_results": {"notes": ["The free electrons' plasma energy is 2.41 eV (2.2 along a, 2.1 along b and 2.9 along c). The plasmon is given for light polarised along c, where the crystal conducts best. That polarisation's ε₁ first rises through zero at 1.07 eV, but with an ε₂ of 24 that is too damped to count as a plasmon. The lowest zero that is sharp, or has little loss, is the plasmon at 13.52 eV.", "For light polarised along c, the ε₂ of the transitions between bands is already over 1 at 0.3 eV, the lowest energy that is looked at, so no onset is given. A clear window, in which it stays under 1 just above the plasmon, is looked for only where the plasmon lies under 5 eV.", "At 633 nm, depending on the polarisation, it reflects 45% along a, 46% along b and 52% along c, a contrast of 8 points by the unrounded values.", "The absorption of a small sphere of it in water has no strong, clear peak between 0.5 and 5 eV, but rises to 53 μm² per μm³ by 5 eV. The sphere's plasmon needs ε₁ near −3.5 and a small ε₂.", "From 4.12 eV to 5.40 eV, ε₁ is negative for one polarisation and positive for another, and that is the widest of several such stretches. But to count as hyperbolic it has to be larger in size than ε₂ in both, and no such range is 0.05 eV wide. Within that stretch it comes nearest at 4.65 eV, where ε is 2.4 + 11i along a, −2.6 + 13i along b and −2.6 + 11i along c."]}, "run_times": {"this_property": ["r²SCAN single point with independent-particle optics (12 atoms, 200 k-points, 100-point k-mesh for the optics, 217 bands, k·p interpolation between the k-points): 2.5 min on 4 vCPUs (AMD EPYC)."]}}